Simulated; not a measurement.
{"title": "Dissociative adsorption, on bare Rh(111): BCl₃ dissociates at its bond to Cl", "sort": "dissociative adsorption", "process": "Steps of this sort occur in chemical vapour and atomic layer deposition. These molecules and this surface are one of many combinations that were calculated for comparison, and need not be a working process.", "equation": "BCl₃ → BCl₂* + Cl*", "notation": "A star marks what is bound to the surface.", "surface": "bare Rh(111)", "molecules": ["BCl₃, boron trichloride"], "series": [{"series": "on several surfaces: BCl₃ dissociates at its bond to Cl", "what_changes": "the surface", "here": "bare Rh(111)"}, {"series": "on bare Rh(111): MCl₃ dissociates at its bond to Cl", "what_changes": "the central atom M", "here": "B"}, {"series": "on bare Rh(111): BL₃ dissociates at its bond to L", "what_changes": "the ligand L", "here": "Cl"}], "method": {"slab": "The slab was cut from the bulk crystal, with 4 atomic layers. The lowest 2 are held at the bulk's places. The cell has r²SCAN+rVV10's own lattice constants. For this record DFT relaxed all but the 32 held atoms of the slab's 64 (Rh₆₄), in a periodic cell of 10.71 by 10.71 Å at 120° (0.99 nm²) that is 22.5 Å high.", "dft": "Plane-wave PAW DFT in our DFT code, with a cutoff of 510 eV (around which the plane waves fade out), a 3×3 mesh of k-points centred on Γ, Gaussian smearing of 0.2 eV and a dipole correction. Each gas is one molecule in a box, at the same cutoff. Structures were converged on r²SCAN+rVV10's own forces, to 0.03 eV/Å unless a doubt says otherwise, by our optimiser, in which a learned potential only chooses the next point. Each energy is then a single point with a search for lower electronic states, magnetic ones included. That search keeps the metal's magnetic order. The values in rev-vdW-DF2 and RPBE are such single points on r²SCAN+rVV10's structures, and not those methods' own minima or saddles. RPBE has no dispersion term, so can put a state that dispersion binds, as it does a large adsorbed molecule, far too high.", "search": "Paths were searched with the potential PET-MAD (PET-MAD-S 1.6, learned from r²SCAN without spin), with D3(BJ) added. From 4 choices of reacting atoms it relaxed 197 poses with the bonds half made, tried to climb from 9 of them to saddles, and drove the bonds from 20 other starts, and found 29 paths, repeats included. The choices were of these sorts: over one Rh atom; with the molecule's B brought to a Rh atom bonded to nine Rh, and its Cl to a Rh atom bonded to nine Rh. A second learned potential made 127 further searches for saddles and relaxed 200 poses of the adsorbed gas. 8 of the lowest paths were then tried in DFT. The record gives one that runs downhill from the gas if there is one, and otherwise the lowest, preferring those without side reactions. Each saddle has a negative curvature in DFT, and was followed down on both sides. A lower path, or another reaction altogether, may exist. Any barrier between the gas and the path's start wasn't searched for in DFT.", "zero_point_terms": "They are harmonic, from the vibrations of 6 atoms at and around the reacting bonds, with all the others held. Each is for r²SCAN+rVV10's own states, and needn't suit a method whose value is between others."}, "known_errors": ["This sort of step missed our check against measurements. Against 10 barriers from the gas to the dissociation of H₂, CH₄ and NH₃ on elemental metals, derived from experiments, r²SCAN+rVV10 was off by 0.34 eV on average (55% of their mean size), and too low in 9. Of 24 differences over 0.3 eV between those cases, r²SCAN+rVV10 had the right sign in 24, and was off by 0.26 eV (35%) on average. Most of the references are for a rigid face, where ours relaxes. That of H₂ on Ru is on the way in from the gas, where ours is a later saddle. No precursor was checked.", "In 97 random steps of this kind, searched with one potential, a second search with twice the tries found a path more than 0.1 eV lower, or one with no barrier, in 16, where barriers averaged 0.9 eV. Three slower ones hadn't ended, and neither search can find a mechanism that wasn't among its routes.", "On our structures, mostly of non-metals, VASP's single points repeated 133 of r²SCAN+rVV10's barriers to 0.008 eV on average (1% of their mean size), and 159 reaction energies to 0.012 eV (1%). A finer k-mesh moved such values by under 0.01 eV on average (under 1%), and by 0.17 eV at most.", "Energies are electronic ones, extrapolated to no smearing, with no zero-point, thermal or entropy terms and no spin–orbit coupling. They hold for this slab and coverage, and the slab's size wasn't varied for this case."], "doubts": ["Some of these results are doubtful; see the notes after them."], "reacting_bonds": {"site_and_mechanism": "with the molecule's B brought to a Rh atom bonded to nine Rh, and its Cl to a Rh atom bonded to nine Rh", "bonds_to_break": ["B65–Cl66"], "pairs_that_the_search_drew_together": ["B65–Rh55", "Cl66–Rh56"]}, "outcome": "One saddle was found on the path.", "values": [{"quantity": "barrier", "definition": "The energy of the saddle less that of the adsorbed complex. The path itself starts 0.08 eV above the latter, and no barrier between those two was calculated.", "eV": {"r²SCAN+rVV10": 0.09, "rev-vdW-DF2": 0.07, "RPBE": 0.03}, "agreement": "The slab's 2 methods with dispersion span 0.02 eV.", "zero_point_term_to_add_eV": {"r²SCAN+rVV10": -0.02}}, {"quantity": "saddle's energy from the gas", "definition": "The energy of the saddle less that of the reactants apart. It's negative where the saddle lies below the gas's level.", "eV": {"r²SCAN+rVV10": -1.65, "rev-vdW-DF2": -1.32, "RPBE": 0.02}, "agreement": "The slab's 2 methods with dispersion agree on the sign, and span 0.33 eV, or 20% of r²SCAN+rVV10's value.", "zero_point_term_to_add_eV": {"r²SCAN+rVV10": -0.03}}, {"quantity": "reverse barrier", "definition": "The energy of the saddle less that of the path's end.", "eV": {"r²SCAN+rVV10": 0.82, "rev-vdW-DF2": 0.75, "RPBE": 0.65}, "agreement": "The slab's 2 methods with dispersion span 0.07 eV, or 9% of r²SCAN+rVV10's value.", "zero_point_term_to_add_eV": {"r²SCAN+rVV10": 0.0}}, {"quantity": "adsorption energy", "definition": "The energy of the adsorbed complex less that of the reactants apart. It's negative where the gas binds, before it reacts. Only places near the reacting sites were searched.", "eV": {"r²SCAN+rVV10": -1.74, "rev-vdW-DF2": -1.4, "RPBE": -0.01}, "agreement": "The slab's 2 methods with dispersion agree on the sign, and span 0.34 eV, or 20% of r²SCAN+rVV10's value.", "zero_point_term_to_add_eV": {"r²SCAN+rVV10": 0.0}}, {"quantity": "reaction energy", "definition": "The energy of the path's end less that of the reactants apart. It's negative where the step releases energy. The product is the minimum in which this path ends, and may not be the lowest.", "eV": {"r²SCAN+rVV10": -2.47, "rev-vdW-DF2": -2.07, "RPBE": -0.63}, "agreement": "The slab's 2 methods with dispersion agree on the sign, and span 0.40 eV, or 16% of r²SCAN+rVV10's value. RPBE, without dispersion, has the same sign as r²SCAN+rVV10.", "zero_point_term_to_add_eV": {"r²SCAN+rVV10": -0.02}}, {"quantity": "reaction energy to the lowest product found", "definition": "The same equation's energy, to the lowest product of a separate search over sites and conformers, which a learned potential proposed and DFT relaxed. No path to that product was calculated. This case's series take this value. Its route or site, before it relaxed: with the molecule's B brought to a Rh atom bonded to nine Rh, and its Cl to a Rh atom bonded to nine Rh. In it B65 is bonded to Cl67, Cl68, Rh54 and Rh55; Cl66 is bonded to Rh52, Rh56 and Rh51.", "eV": {"r²SCAN+rVV10": -2.56, "rev-vdW-DF2": -2.14, "RPBE": -0.69}, "agreement": "The slab's 2 methods with dispersion agree on the sign, and span 0.42 eV, or 16% of r²SCAN+rVV10's value. RPBE, without dispersion, has the same sign as r²SCAN+rVV10."}], "rate_constants": {"about": "log₁₀ of rates in s⁻¹ over one saddle at one site, by harmonic transition-state theory. Each takes its method's energies, and r²SCAN+rVV10's quantum vibrations of the atoms that the zero-point terms cover, with those under 50 cm⁻¹ raised to that. The spread is that of the methods with dispersion. It isn't the whole error, since tunnelling, other paths, anharmonic motion and the other atoms' entropy are left out. None is given where a barrier is too low for the theory, or from a molecule that the method binds by under 3kT. They haven't been checked against measurements, and aren't rates of growth or etching.", "tables": [{"of": "From the adsorbed complex over the saddle. The molecule can desorb instead, so this doesn't rank gases by how readily they react.", "rates": [{"celsius": 100, "log10_per_second": {"r²SCAN+rVV10": 11.9, "rev-vdW-DF2": null, "RPBE": null}}]}, {"of": "Backwards from the path's end over the saddle.", "rates": [{"celsius": 100, "log10_per_second": {"r²SCAN+rVV10": 1.4, "rev-vdW-DF2": 2.4, "RPBE": 3.8}, "spread_in_decades": 1.0}, {"celsius": 200, "log10_per_second": {"r²SCAN+rVV10": 3.8, "rev-vdW-DF2": 4.5, "RPBE": 5.6}, "spread_in_decades": 0.7}, {"celsius": 300, "log10_per_second": {"r²SCAN+rVV10": 5.3, "rev-vdW-DF2": 5.9, "RPBE": 6.9}, "spread_in_decades": 0.6}, {"celsius": 400, "log10_per_second": {"r²SCAN+rVV10": 6.4, "rev-vdW-DF2": 6.9, "RPBE": 7.7}, "spread_in_decades": 0.5}]}]}, "notes": ["In rev-vdW-DF2 the atoms' moments differ much from r²SCAN+rVV10's in the surface before the step, the saddle, the path's end and the adsorbed complex.", "In RPBE the atoms' moments differ much from r²SCAN+rVV10's in the surface before the step, the saddle, the path's end and the adsorbed complex."], "states": {"about": "All of these are r²SCAN+rVV10's, unless a key names another method. An atom's number is its place in the cell, and a bonded neighbour is any atom within about 1.3 times the sum of the covalent radii, which at a saddle can be a mere contact. Energies count from the surface before the step, with any arriving gas far away. An imaginary wavenumber is from DFT's curvature along a direction that the optimiser's model gave, so its size is a lower limit. Atoms' moments are Hirshfeld's. Where a molecule has no bound empty level, its LUMO is a state of its box. A d band's centre is taken from 10 eV below the Fermi level to 5 eV above. The dipole is the whole cell's, and is positive where its positive end is on top.", "in_order": [{"state": "the surface before the step", "is": "a minimum", "bonded_neighbours_Å": {"Rh55": "9 Rh at 2.66 to 2.68", "Rh56": "9 Rh at 2.66 to 2.68"}, "bader_charges_e": {"Rh55": -0.05, "Rh56": -0.05}, "moments_muB": {"cell": 0.5, "Rh55": -0.46, "Rh56": -0.46}, "work_function_eV": 5.22, "d_band_centres_from_the_fermi_level_eV": {"Rh55": -1.95, "Rh56": -1.95}, "cell's_moment_by_method_muB": {"r²SCAN+rVV10": 0.5, "rev-vdW-DF2": 0.0, "RPBE": 0.0}, "dipole_e_Å": 0.01}, {"state": "the arriving gas", "is": "a molecule of BCl₃", "lengths_Å": {"B65–Cl66": 1.74}, "bonded_neighbours_Å": {"B65": "Cl66 1.74, Cl67 1.74, Cl68 1.74", "Cl66": "B65 1.74"}, "bader_charges_e": {"B65": 2.12, "Cl66": -0.71}, "homo_lumo_gap_eV": {"r²SCAN+rVV10": 5.6}}, {"state": "the adsorbed complex", "is": "a minimum off the path, the lowest that was found with the gas whole, which may lie at another site", "energy_eV": -1.74, "lengths_Å": {"B65–Cl66": 1.88, "B65–Rh55": 2.02, "Cl68–Rh54": 2.55}, "bonded_neighbours_Å": {"Rh54": "Cl68 2.55, 9 Rh at 2.67 to 2.75", "Rh55": "B65 2.02, 9 Rh at 2.63 to 2.71", "B65": "Cl66 1.88, Cl67 1.88, Cl68 1.89, Rh55 2.02", "Cl66": "B65 1.88, Rh60 2.55", "Cl68": "B65 1.89, Rh54 2.55"}, "bader_charges_e": {"Rh54": 0.06, "Rh55": -0.16, "B65": 1.54, "Cl66": -0.61, "Cl68": -0.61, "sum over the atoms from the gas": -0.3}, "moments_muB": {"cell": 1.47, "Rh54": -0.23, "Rh55": -0.1, "B65": 0.0, "Cl66": -0.01, "Cl68": -0.01}, "work_function_eV": 5.12, "dipole_e_Å": 0.05, "other_bonds_since_the_reactants": "Rh51–Cl67, Rh54–Cl68 and Rh60–Cl66 formed"}, {"state": "the path's start", "is": "a minimum", "energy_eV": -1.66, "lengths_Å": {"B65–Cl66": 2.0, "B65–Rh55": 2.04, "Cl66–Rh56": 2.55}, "other_bonds_since_the_reactants": "Rh51–Cl68 and Rh60–Cl66 formed"}, {"state": "the saddle", "is": "a saddle", "energy_eV": -1.65, "lengths_Å": {"B65–Cl66": 2.21, "B65–Rh55": 2.01, "Cl66–Rh56": 2.49}, "imaginary_wavenumber_per_cm": 175, "bonded_neighbours_Å": {"Rh55": "B65 2.01, 9 Rh at 2.65 to 2.75", "Rh56": "Cl66 2.49, 9 Rh at 2.63 to 2.75", "B65": "Cl67 1.77, Cl68 1.88, Cl66 2.21, Rh55 2.01", "Cl66": "B65 2.21, Rh60 2.48, Rh56 2.49"}, "bader_charges_e": {"Rh55": -0.17, "Rh56": 0.07, "B65": 1.44, "Cl66": -0.45, "sum over the atoms from the gas": -0.33}, "moments_muB": {"cell": 1.38, "Rh55": -0.1, "Rh56": -0.21, "B65": 0.0, "Cl66": -0.01}, "work_function_eV": 5.28, "dipole_e_Å": -0.03, "other_bonds_since_the_reactants": "Rh51–Cl68 and Rh60–Cl66 formed"}, {"state": "the path's end", "is": "a minimum", "energy_eV": -2.47, "lengths_Å": {"B65–Cl66": 4.32, "B65–Rh55": 2.07, "Cl66–Rh56": 2.45}, "bonded_neighbours_Å": {"Rh55": "B65 2.07, 9 Rh at 2.66 to 2.71", "Rh56": "Cl66 2.45, 9 Rh at 2.65 to 2.70", "B65": "Cl68 1.85, Cl67 1.85, Rh55 2.07, Rh50 2.07", "Cl66": "Rh60 2.44, Rh57 2.44, Rh56 2.45"}, "bader_charges_e": {"Rh55": -0.12, "Rh56": 0.07, "B65": 1.19, "Cl66": -0.41, "sum over the atoms from the gas": -0.47}, "moments_muB": {"cell": 1.43, "Rh55": -0.16, "Rh56": -0.22, "B65": 0.0, "Cl66": -0.03}, "work_function_eV": 5.17, "dipole_e_Å": 0.03, "other_bonds_since_the_reactants": "Rh50–B65, Rh51–Cl68, Rh54–Cl67, Rh57–Cl66 and Rh60–Cl66 formed"}]}, "structures": {"about": "Positions in Å of the reacting groups and the atoms that hold them, with the vacuum along +z. The slab is periodic in its plane, so two bonded atoms may be printed a cell apart. The minima and saddles are r²SCAN+rVV10's.", "the path's start": "Rh50 4.02 -0.79 12.48; Rh51 2.67 1.54 12.58; Rh54 6.69 -0.77 12.50; Rh55 5.35 1.52 12.52; Rh56 4.01 3.92 12.53; Rh57 5.36 6.22 12.48; Rh60 6.70 3.88 12.55; B65 5.07 1.74 14.54; Cl66 5.34 3.71 14.70; Cl67 6.18 0.87 15.64; Cl68 3.23 1.46 14.95", "the saddle": "Rh50 4.02 -0.80 12.48; Rh51 2.67 1.54 12.58; Rh54 6.69 -0.78 12.50; Rh55 5.36 1.51 12.54; Rh56 4.01 3.91 12.53; Rh57 5.36 6.22 12.48; Rh60 6.70 3.88 12.55; B65 5.04 1.63 14.53; Cl66 5.34 3.81 14.63; Cl67 6.13 0.92 15.73; Cl68 3.21 1.48 14.97", "the path's end": "Rh50 3.99 -0.79 12.53; Rh51 2.65 1.55 12.58; Rh54 6.70 -0.78 12.58; Rh55 5.36 1.54 12.51; Rh56 4.00 3.88 12.53; Rh57 5.36 6.20 12.54; Rh60 6.70 3.86 12.53; B65 4.68 0.39 14.08; Cl66 5.37 4.64 14.41; Cl67 6.05 -0.40 15.04; Cl68 3.33 1.18 15.07"}, "notes_on_the_results": {"doubts": ["In r²SCAN+rVV10 this slab is slightly lower with weak magnetic moments, which are probably an artefact of the functional."]}, "run_times": ["search for the step's paths with the learned potential PET-MAD and D3(BJ) (68 atoms): 1,416 s on 16 vCPUs (Intel Xeon).", "first guesses at the step's saddles with the learned potential PET-MAD and D3(BJ) (68 atoms): 155 s on 16 vCPUs (Intel Xeon).", "searches for saddles and their ends with a learned potential, and not DFT, 3 runs (68 atoms): 3 to 45 s each on one shared H100.", "turning groups about their bonds, with no energies: 2 s on 4 vCPUs (AMD EPYC).", "relaxations with a learned potential, and not DFT, 2 runs (68 atoms): 16 to 42 s each on one shared H100.", "checks of the proposed structures with the learned potential PET-MAD and D3(BJ), 2 runs (68 atoms): 22 to 131 s each on 8 vCPUs (AMD EPYC, Intel Xeon).", "r²SCAN+rVV10 relaxation in our DFT code, with the learned potential PET-MAD choosing the steps, 10 runs (64 to 68 atoms): 109 to 2,116 s each on 16 vCPUs (AMD EPYC, Intel Xeon).", "r²SCAN+rVV10 single point in our DFT code, with a search for lower electronic states, 13 runs (64 to 68 atoms): 333 to 1,765 s each on 16 vCPUs (AMD EPYC, Intel Xeon, Intel Xeon 6975P-C).", "r²SCAN+rVV10 relaxation of a molecule in our DFT code, with the learned potential PET-MAD choosing the steps (4 atoms): 14 s on 8 vCPUs (AMD EPYC).", "r²SCAN+rVV10 single point of a molecule in our DFT code, with a search for lower electronic states (4 atoms): 14 s on 8 vCPUs (AMD EPYC).", "r²SCAN+rVV10 search for saddles and their ends in our DFT code, with the learned potential PET-MAD choosing the steps (68 atoms): 19,080 s on 16 vCPUs (Intel Xeon).", "search for the lowest product with the learned potential PET-MAD and D3(BJ) (68 atoms): 324 s on 16 vCPUs (AMD EPYC).", "rev-vdW-DF2 single point in our DFT code, with a search for lower electronic states, 2 runs (64 to 68 atoms): 227 to 508 s each on 16 vCPUs (Intel Xeon).", "RPBE single point in our DFT code, with a search for lower electronic states, 2 runs (64 to 68 atoms): 138 to 198 s each on 16 vCPUs (AMD EPYC, Intel Xeon).", "rev-vdW-DF2 single point of a molecule in our DFT code, with a search for lower electronic states (4 atoms): 19 s on 8 vCPUs (AMD EPYC).", "RPBE single point of a molecule in our DFT code, with a search for lower electronic states (4 atoms): 11 s on 8 vCPUs (AMD EPYC).", "rev-vdW-DF2 single points on 3 structures in our DFT code, with a search for lower electronic states (68 atoms): 605 s on 16 vCPUs (AMD EPYC).", "RPBE single points on 3 structures in our DFT code, with a search for lower electronic states (68 atoms): 752 s on 16 vCPUs (Intel Xeon 6975P-C).", "r²SCAN+rVV10 force constants by finite differences in our DFT code, 4 runs (64 to 68 atoms): 807 to 5,920 s each on 16 vCPUs (AMD EPYC, Intel Xeon).", "r²SCAN+rVV10 force constants by finite differences in our DFT code (4 atoms): 71 s on 8 vCPUs (AMD EPYC)."]}